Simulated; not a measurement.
{"formula": "Lu3ScO6", "space_group": "R-3", "property": "vacancy", "of": {"defect": "O vacancy", "site": ["O", "18f", 0.0258, 0.2112, 0.4024], "charge": 0}, "method": {"name": "r²SCAN supercell, relaxed in a fixed cell", "program": "dft", "known_error": "In 25 pure metals the vacancy's energy was 0.3 eV from the measured one on average and up to 1.1 eV off, and O's in twelve oxides 0.8 eV and up to 1.9; no alloy or metallic compound was checked, and of magnetic compounds only two oxides, whose O vacancies were 0.3 and 0.9 eV too high."}, "notes": ["It is in a supercell of 80 atoms that repeats every 10.8 Å.", "In the compound the chemical potential of O is at most its element's, and wherever it is lower, the vacancy costs less by as much.", "Only the neutral defect was calculated, though in a crystal with a gap a charged one may cost less.", "An element's sites are numbered in the order in which the structure lists them.", "The remaining notes are on the crystal's structure and ground state.", "The gap in r²SCAN is typically 20 to 30% too narrow, by our tests."], "structure": {"cell": {"a": 9.266, "c": 10.786}, "sites": [["Lu", "18f", 0.0411, 0.2666, 0.2062], ["Sc", "3a", 0, 0, 0], ["Sc", "3b", 0, 0, 0.5], ["O", "18f", 0.0258, 0.2112, 0.4024], ["O", "18f", 0.0279, 0.1865, 0.8771]], "relaxed_in": "r²SCAN", "starting_structure": "a guess, made by putting other elements into another crystal's structure, and relaxing or resizing it with learned potentials"}, "values": {"formation_energy_with_its_atom_put_in_its_element_eV": 6.99, "the_same_with_no_atom_moved_eV": 7.05, "element_as": "O₂ molecules", "change_of_net_moment_muB": 0.0}, "ground_state": {"method": "r²SCAN", "program": "dft", "energy_above_hull_meV_per_atom": 0, "magnetic_order": "none"}, "notes_on_the_results": {"notes": ["Of the sites that DFT relaxed, the cheapest is O1.", "Relaxing moves the nearest atoms: 1 Sc by 0.04 Å outwards; 3 Lu by 0.03 Å outwards on average.", "The crystal's gap in r²SCAN is 4.77 eV, and the vacancy leaves 2.0 electrons in it, about 3.0 eV above the valence band.", "A learned potential (PET-OMat) gave DFT its first guesses, and found no other low minimum by pushing the atoms around this vacancy. Also relaxed: O2, 0.06 eV higher (its largest move is Lu's 0.04 Å and its highest filled level lies about 3.0 eV above the valence band)."]}, "run_times": {"this_property": ["The learned potential PET-OMat, relaxations of a supercell with a vacancy (79 atoms, 2 defect positions): 56 s on 16 vCPUs (AMD EPYC).", "r²SCAN relaxation in a fixed cell, 3 runs (5 k-points): from 34 s (80 atoms, 4 steps) to 41 s (79 atoms, 6 steps) on 16 vCPUs (AMD EPYC), summing to 1.9 min.", "r²SCAN single point, 8 runs (79 atoms): from 18 s (5 k-points) to 86 s (3×3×3 k-mesh) on 16 vCPUs (AMD EPYC), summing to 7.4 min.", "r²SCAN single point, 2 runs (20 atoms): 7 s (20 k-points) and 14 s (108 k-points) on 4 vCPUs (AMD EPYC).", "Together these used 2.8 vCPU-hours.", "Its runs, timed or not, include those on the perfect crystal, but not any shared ones behind its element's energy."]}}